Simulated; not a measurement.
{"molecule": "Ge(vinyl)3", "what": "The cross section and rate for the ionisation of trivinylgermanium by electrons, with its polarisability, in the gas", "formula": "C6H9Ge", "ligands": {"vinyl": "vinyl"}, "about": "Each species is calculated as one molecule in vacuum, in its lowest form found. Molecules are chosen to fill series, and some have never been made.", "series": ["The ions of M(vinyl)3, in the gas", "The ions of GeX3, in the gas", "The ions of GeH₃₋ₙ(vinyl)ₙ, in the gas", "The ions of GeMe₃₋ₙ(vinyl)ₙ, in the gas", "The ions of Ge(vinyl)ₙ, in the gas"], "method": {"structure": "The lowest form found of the neutral, a doublet, from starts that the learned potential OrbMol-v2 proposed. It was relaxed in ωB97X-D3(BJ), in PySCF.", "cross_section": "The binary-encounter-Bethe (BEB) model of Kim and Rudd (Phys. Rev. A 50, 3954), a formula with no fitted constant, on the binding and kinetic energies of Hartree–Fock orbitals from PySCF 2.15.1. Those are in def2-TZVP. The level with the largest share (96%) of the orbital that ωB97X-D3(BJ)'s ion lacks is moved to ωB97M-V's vertical ionisation energy, as is any that lies above that, and the others keep Hartree–Fock's energies, which are often too deep. The rates depend strongly on those levels, so they're rougher than the peak. It's the total over all the ions that a collision gives, but leaves out excitation followed by autoionisation. Orbitals of like energies are listed together. Atoms beyond Ne have that basis uncontracted, and SBKJC core potentials, after Huo and Kim (Chem. Phys. Lett. 319, 576). Ionisation from those cores is left out.", "on_G₀W₀'s_levels": "The same sum, on ωB97X-D3(BJ)'s orbitals in that basis, with their binding energies from PySCF's G₀W₀ (density-fitted, by analytic continuation), and with no level moved. Each estimates a band of the photoelectron spectrum, without spin–orbit coupling, though beyond about 20 eV a real band often breaks up into satellites. Levels that DFT puts deeper than 40 eV only keep DFT's energies, and are marked so. A level's make-up is Löwdin's, in the free atoms' orbitals. Each spin has levels of its own, which only roughly stand for the ion's multiplets.", "dipole_and_polarisability": "ωB97M-V without its VV10 term, in PySCF, with all electrons in x2c-TZVPPall and diffuse functions. The polarisability is the electronic part alone, from the dipole in small static fields."}, "checks_against_measurements": ["On 13 measured peak cross sections of main-group molecules (etchants, CO2 and halides of Si, Ga, Ge and Sn), BEB on Hartree–Fock's levels is off by a mean of 1.54 Å² (20.6%), and it misses the limits that were set beforehand (20% in values, 50% in their differences, and 85% of those with the right sign). Its mean signed error is -9.8%, and its largest is 3.71 Å². Its differences between related molecules are 38% off, and 10 of the 11 that are clearly not zero have the right sign. On those 13, BEB on G₀W₀'s levels is off by 22.7%, and misses the limits too. On 7 more (alcohols, oxides of nitrogen and C2H2), which are too few to judge, the two are off by 12.5% and 20.6%, or 16.1% and 19.5% with a rough value for SiMe4.", "The rates, and the cross sections away from the peak, aren't checked.", "On 240 measured photoelectron bands up to 20 eV, of 50 small closed-shell molecules with no metal (matched in order), G₀W₀ is off by a mean of 0.24 eV (1.6%) and at most 1.0 eV, which passes the limit of 3% that was set beforehand. On 58 measured first bands of closed shells, many with heavy atoms, G₀W₀ is off by a mean of 0.15 eV (1.3%) and at most 0.5 eV, which passes the limit of 3% that was set beforehand. Radicals' aren't checked.", "On 16 measured polarisabilities (of hydrides, halides, three metallocenes and OsO4), ωB97M-V is off by a mean of 0.31 Å³ (3.6%), which passes the limit of 6% that was set beforehand, as do its trends. It had no case like this one, so this counts as unchecked."], "vertical_ionisation_energy_eV": {"ωB97M-V": 6.83, "PBE0-D3(BJ)": 6.85, "r²SCAN-D4": 6.92, "B2GP-PLYP-D3(BJ)": 6.77, "CCSD(T)": 6.92}, "Hartree–Fock_orbitals_[binding_eV,kinetic_eV,electrons]": [[7.7, 20.4, 1, "moved to the ionisation energy"], [10.3, 27.1, 2], [10.6, 27.3, 2], [11.1, 24.0, 1], [11.4, 22.7, 1], [11.6, 29.0, 4], [14.3, 26.1, 1], [14.6, 26.9, 1], [15.3, 32.5, 4], [16.3, 32.2, 2], [17.1, 26.6, 4], [18.1, 23.5, 1], [18.4, 24.8, 1], [21.0, 32.7, 4], [21.7, 30.0, 1], [22.2, 27.1, 1], [28.0, 40.2, 5], [28.4, 38.1, 1], [305.6, 435.9, 12]], "BEB_cross_section_Å²": {"8 eV": 0.257, "10 eV": 0.676, "12 eV": 1.59, "15 eV": 3.69, "20 eV": 7.45, "30 eV": 13.0, "50 eV": 17.3, "70 eV": 18.0, "100 eV": 17.2, "200 eV": 13.3, "500 eV": 7.65, "1000 eV": 4.6}, "its_peak": {"eV": 68, "Å²": 18.0}, "BEB_rate_coefficient_for_Maxwellian_electrons_m³_per_s": {"kT = 2 eV": {"value": 1e-15, "with_the_methods'_highest_and_lowest_ionisation_energies": [9.7e-16, 1.1e-15]}, "kT = 3 eV": {"value": 5.8e-15, "with_the_methods'_highest_and_lowest_ionisation_energies": [5.6e-15, 5.9e-15]}, "kT = 5 eV": {"value": 3e-14, "with_the_methods'_highest_and_lowest_ionisation_energies": [3e-14, 3e-14]}, "kT = 10 eV": {"value": 1.4e-13, "with_the_methods'_highest_and_lowest_ionisation_energies": [1.4e-13, 1.4e-13]}}, "on_G₀W₀'s_levels": {"G₀W₀_levels_[binding_eV,kinetic_eV,electrons,make-up]": [[7.1, 21.7, 1, "55% Ge 4p, 32% C 2p"], [10.1, 28.9, 4, "93% C 2p"], [10.7, 25.0, 1, "90% C 2p"], [10.9, 29.3, 4, "61% C 2p, 20% H 1s"], [11.0, 23.7, 1, "81% C 2p"], [13.5, 27.2, 2, "50% C 2p, 40% H 1s"], [14.0, 33.4, 4, "66% C 2p, 26% H 1s"], [14.9, 32.6, 2, "68% C 2p, 24% H 1s"], [15.7, 27.0, 4, "68% C 2p, 25% H 1s"], [16.6, 25.5, 2, "60% C 2p, 20% H 1s"], [18.9, 33.6, 4, "32% C 2s, 31% H 1s"], [19.5, 28.4, 2, "34% C 2p, 28% C 2s"], [24.1, 40.3, 6, "65% C 2s"], [279.7, 435.5, 12, "99% C 1s", "DFT's"]], "BEB_cross_section_Å²": {"8 eV": 0.18, "10 eV": 0.561, "12 eV": 1.78, "15 eV": 4.18, "20 eV": 8.59, "30 eV": 14.8, "50 eV": 19.3, "70 eV": 19.9, "100 eV": 18.9, "200 eV": 14.5, "500 eV": 8.32, "1000 eV": 4.99}, "its_peak": {"eV": 66, "Å²": 19.9}, "BEB_rate_coefficient_for_Maxwellian_electrons_m³_per_s": {"kT = 2 eV": 1e-15, "kT = 3 eV": 6.2e-15, "kT = 5 eV": 3.4e-14, "kT = 10 eV": 1.5e-13}, "agreement": "Its first level, at 7.07 eV, is 3% above ωB97M-V's vertical ionisation energy. Its peak is 11% above that on Hartree–Fock's levels, and its rate at kT = 3 eV is 8% above theirs."}, "in_ωB97M-V": {"dipole_moment_D": 0.47, "mean_polarisability_Å³": 17.0}, "atoms_in_ωB97X-D3(BJ)_Å": "Ge 0.000 0.000 0.000; C 2.651 -1.148 -0.151; C 1.919 -0.026 -0.202; H 3.746 -1.130 -0.221; H 2.189 -2.137 -0.046; H 2.440 0.934 -0.301; C -0.198 1.940 -2.137; C -0.866 1.139 -1.295; H 0.898 1.954 -2.177; H -0.715 2.612 -2.832; H -1.962 1.175 -1.298; C -1.869 -2.121 -0.616; C -0.764 -1.772 0.058; H -2.311 -3.120 -0.526; H -2.377 -1.426 -1.295; H -0.302 -2.510 0.724", "run_times": ["ωB97X-D3(BJ) relaxations of a neutral species, with its vibrations, and its single points in four functionals and with spin–orbit coupling, and its ions at that structure, its Hartree–Fock orbitals and its dipole in small fields, in PySCF (16 atoms): 692 s on 8 vCPUs (AMD EPYC).", "ωB97X-D3(BJ) single points of a neutral and its cation, with the neutral's Hartree–Fock orbitals and G0W0 levels, in PySCF (16 atoms): 198 s on 8 vCPUs (AMD EPYC)."]}